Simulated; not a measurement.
{"formula": "SmIr2Si2", "space_group": "P4/nmm", "property": "Bader charges", "method": {"name": "r²SCAN, with Bader's analysis of the density", "program": "our DFT code", "known_error": "In our tests on ten compounds of lanthanides with 4f in the core, our DFT code's charge on the lanthanide was 0.03 to 0.08 e higher than VASP's, and no other element's differed by more."}, "notes": ["Sites are numbered by element in the order of the structure's list, and are given only where an element's atoms differ by 0.05 e or more.", "A Bader charge is not an oxidation state: in a salt it's usually smaller, and in an alloy it also counts how the atoms share the space.", "Our own script averages the atoms' charges, and gives any maximum of the density on a bond between two like atoms of a non-metal or metalloid to those atoms.", "Electrons between the atoms, as in an electride, count as an atom's unless the density has a maximum there.", "The values leave out spin–orbit coupling.", "The remaining notes are on the crystal's structure and ground state.", "A real form can lie above another if it is made at high pressure or temperature. DFT can also misrank two forms, as r²SCAN puts rutile above anatase, and hcp Co above bcc.", "Sm is calculated as trivalent, with its 4f electrons held in the core, so their moment and levels are left out. Its PAW file is pslibrary's, regenerated with an added f projector that was set by agreement with VASP.", "The ground state's values with spin–orbit coupling are our DFT code's without it, plus the changes that VASP finds in r²SCAN, since our DFT code can't add it with our PAW files that hold 4f electrons in the core."], "caution": "The crystal's structure or ground state is in some doubt; see the notes after the results.", "structure": {"origin_choice": 2, "cell": {"a": 4.145, "c": 9.829}, "sites": [["Sm", "2c", 0.25, 0.25, 0.255], ["Ir", "2a", 0.75, 0.25, 0], ["Ir", "2c", 0.25, 0.25, 0.6274], ["Si", "2b", 0.75, 0.25, 0.5], ["Si", "2c", 0.25, 0.25, 0.8704]], "relaxed_in": "r²SCAN", "starting_structure": "a calculated one from the Materials Project"}, "values": {"mean_charges_e": {"Sm": 1.68, "Ir": -1.88, "Si": 1.04}, "charges_of_unlike_sites_e": {"Ir1": -1.44, "Ir2": -2.32}, "mean_basin_volumes_Å3": {"Sm": 16.8, "Ir": 23.1, "Si": 10.7}}, "ground_state": {"method": "r²SCAN", "program": "our DFT code", "energy_above_hull_meV_per_atom": 27, "magnetic_order_without_4f_moments": "none"}, "notes_on_the_results": {"notes": ["The remaining notes are on the crystal's structure and ground state.", "The crystal lies 27 meV per atom above another structure of this formula, one from the Materials Project in space group I4/mmm."]}, "run_times": {"this_property": ["Our DFT code, r²SCAN single point with Bader charges (10 atoms, 576 k-points): 62 s on 4 vCPUs (AMD EPYC)."]}}